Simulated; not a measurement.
{"formula": "C12H12BIN2O3", "space_group": "P-1", "property": "Bader charges", "method": {"name": "r²SCAN+rVV10, with Bader's analysis of the density", "program": "our DFT code", "known_error": "In our tests on over 100 crystals, our DFT code's and VASP's mean charges of an element differed by 0.01 e in the median, and by about 0.3 e at most, in perchlorates, where our DFT code's match a calculation with all the electrons."}, "notes": ["Sites are numbered by element in the order of the structure's list, and are given only where an element's atoms differ by 0.05 e or more.", "A Bader charge is not an oxidation state: in a salt it's usually smaller, and in an alloy it also counts how the atoms share the space.", "Our own script averages the atoms' charges, and gives any maximum of the density on a bond between two like atoms of a non-metal or metalloid to those atoms.", "The values leave out spin–orbit coupling.", "The remaining notes are on the crystal's structure and ground state.", "In a crystal of molecules, the gap in r²SCAN+rVV10 was typically 35 to 45% narrower than by G₀W₀ in our tests."], "values": {"mean_charges_e": {"C": 0.13, "H": 0.24, "B": 2.3, "O": -1.39, "N": -1.33, "I": 0.08}, "charges_of_unlike_sites_e": {"C1": 1.56, "C2": -0.03, "C3": 0.55, "C4": -0.02, "C5": -0.04, "C6": -0.03, "C7": -0.01, "C8": 0.56, "C9": -0.63, "C10": 0.0, "C11": -0.29, "C12": -0.05, "H1": 0.06, "H2": 0.63, "H3": 0.07, "H4": 0.09, "H5": 0.09, "H6": 0.5, "H7": 0.07, "H8": 0.63, "H9": 0.11, "H10": 0.06, "H11": 0.08, "H12": 0.5, "O1": -1.47, "O2": -1.26, "O3": -1.44}, "mean_basin_volumes_Å3": {"C": 10.4, "H": 4.9, "B": 2.0, "O": 18.0, "N": 15.3, "I": 47.8}}, "structure": {"cell": {"a": 5.083, "b": 11.006, "c": 11.958, "alpha": 77.78, "beta": 84.65, "gamma": 77.61}, "sites": [["C", "2i", 0.0225, 0.4435, 0.1761], ["C", "2i", 0.0565, 0.3958, 0.3017], ["C", "2i", 0.0766, 0.7299, 0.5217], ["C", "2i", 0.1028, 0.6873, 0.6385], ["C", "2i", 0.2, 0.1188, 0.0055], ["C", "2i", 0.2382, 0.4325, 0.362], ["C", "2i", 0.2391, 0.067, 0.1207], ["C", "2i", 0.2481, 0.386, 0.4791], ["C", "2i", 0.3526, 0.2039, 0.942], ["C", "2i", 0.4144, 0.8108, 0.8856], ["C", "2i", 0.4331, 0.1035, 0.1738], ["C", "2i", 0.4543, 0.7626, 1.0011], ["H", "2i", 0.0484, 0.0916, 0.9633], ["H", "2i", 0.089, 0.2754, 0.6795], ["H", "2i", 0.1219, -0.0006, 0.1681], ["H", "2i", 0.1973, 0.7949, 0.4721], ["H", "2i", 0.2454, 0.7183, 0.6823], ["H", "2i", 0.2162, 0.5071, 0.0265], ["H", "2i", 0.2639, 0.7823, 0.8441], ["H", "2i", 0.3063, 0.721, 0.2295], ["H", "2i", 0.3642, 0.4988, 0.3205], ["H", "2i", 0.3291, 0.6979, 0.0472], ["H", "2i", 0.3825, 0.4131, 0.5307], ["H", "2i", 0.4165, 0.4653, 0.1452], ["B", "2i", 0.3151, 0.255, 0.8106], ["O", "2i", 0.0758, 0.2581, 0.766], ["O", "2i", 0.1953, 0.5531, 0.8655], ["O", "2i", 0.4824, 0.7039, 0.2619], ["N", "2i", 0.0938, 0.3071, 0.5365], ["N", "2i", 0.2309, 0.4812, 0.1135], ["I", "2i", 0.4875, 0.9773, 0.6537]], "relaxed_in": "r²SCAN+rVV10", "starting_structure": "a measured one from the Crystallography Open Database"}, "ground_state": {"method": "r²SCAN+rVV10", "program": "our DFT code", "energy_above_hull_meV_per_atom": 232, "magnetic_order": "none"}, "run_times": {"this_property": ["Our DFT code, r²SCAN+rVV10 single point with Bader charges (62 atoms, 72 k-points): 55 s on 16 vCPUs (Intel Xeon)."]}}